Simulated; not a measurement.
{"formula": "HfFe6Ga6", "space_group": "Immm", "property": "surface energy and work function", "of": {"face": "(1 0 1)", "terminations": ["Ga, with Ga at 0.09 Å and 4 Fe at 0.77 Å beneath it as cut", "HfFe2Ga2, with Ga at 1.38 Å beneath it as cut"]}, "method": {"name": "r²SCAN on a slab", "program": "dft", "known_error": "In our r²SCAN tests on four faces of Fe and Ni, work functions were 0.25 to 1.0 eV too low, and Fe's mean surface energy matched measurement; other magnets' are untested."}, "notes": ["The slab was started in the crystal's magnetic order, and no other was tried at the face.", "The surface stress is rough: in our test on one face of a metal, it went from 0.8 to 1.9 N/m with the mesh and the thickness.", "The moments are sizes, for each element's outermost atoms, however deep those lie. Each is within a sphere whose radius is about 0.4 of its atom's shortest bond, so a change in that bond at the face changes the value by that alone.", "The cut breaks 19.1 Fe–Ga (2.52 to 2.60 Å), 19.1 Ga–Ga (2.86 to 3.17 Å), 9.6 Fe–Fe (2.48 to 2.49 Å), 9.6 Hf–Fe (3.22 to 3.25 Å) and 7.2 Hf–Ga (2.92 to 2.93 Å) bonds per nm², for the two new faces together.", "The slab's two sides differ, so its energy and stress are their means, and any pair of numbers is in the order of the terminations.", "The slab is bare and stoichiometric. A learned potential (PET-OMat) chose its cut and starting positions, from which r²SCAN relaxed it, with its middle held. A reconstruction may have been missed, and no other thickness was tried.", "The values leave out spin–orbit coupling.", "The remaining notes are on the crystal's structure and ground state.", "r²SCAN can give a metal moments that are too large, or that the real one lacks, and can choose the wrong order."], "structure": {"cell": {"a": 4.982, "b": 8.441, "c": 8.554}, "sites": [["Hf", "2a", 0, 0, 0], ["Fe", "4h", 0, 0.2584, 0.5], ["Fe", "8k", 0.25, 0.25, 0.25], ["Ga", "4g", 0, 0.3312, 0], ["Ga", "4i", 0, 0, 0.3424], ["Ga", "4j", 0.5, 0, 0.1792]], "relaxed_in": "r²SCAN", "starting_structure": "a calculated one from the Materials Project", "slab": {"atoms": 39, "thickness_A": 12.9, "surface_cell": {"a": 6.5, "b": 6.5, "gamma": 99.1}}}, "values": {"mean_surface_energy_J_per_m2": 1.8, "work_function_eV": [4.42, 4.33], "mean_tensile_surface_stress_averaged_over_directions_N_per_m": 1.0, "outer_atoms_move_out_from_slab_middle_A": [{"Ga": -0.09}, {"Hf": -0.36, "Ga": 0.1, "Fe": -0.05}], "moment_within_spheres_of_topmost_atoms_μB": [{"Fe": 2.67}, {"Fe": 2.8}], "their_moment_within_spheres_in_the_crystal_μB": [{"Fe": 2.53}, {"Fe": 2.53}]}, "ground_state": {"method": "r²SCAN", "program": "dft", "energy_above_hull_meV_per_atom": 0, "magnetic_order": "ferromagnetic"}, "run_times": {"this_property": ["The learned potential PET-OMat, first guess at the structure, which DFT may not use (13 atoms): 7 s on 4 vCPUs (Intel Xeon).", "The learned potential PET-OMat, screening and relaxations of candidate slabs, 3 runs (at most 96 atoms): from 1.9 min (1 face) to 4.5 min (12 faces) on 16 vCPUs (AMD EPYC), summing to 8.6 min.", "r²SCAN relaxation in a fixed cell, 4 runs (spin-polarised, cell with vacuum): from 1.7 min (26 atoms, 64 k-points, 4 steps) to 2.9 min (52 atoms, 24 k-points, 5 steps) on 16 vCPUs (AMD EPYC), summing to 9.9 min.", "r²SCAN single point, 8 runs (spin-polarised): from 53 s (13 atoms, 11×11×11 k-mesh) to 3.5 min (39 atoms, 81 k-points, cell with vacuum) on 16 vCPUs (AMD EPYC), summing to 18 min.", "Together these used 9.7 vCPU-hours.", "These runs were for 4 cuts of its faces together."]}}